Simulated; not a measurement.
{"formula": "Zr4Zn2In5", "space_group": "P2/m", "property": "optical response and colour of a metal", "method": {"name": "r²SCAN", "program": "dft", "known_error": "In our tests on 21 metals, its reflectance near 633 nm missed the measured one by 4 percentage points in the median, but by 19 to 28 in copper, TiN and AuAl₂, and in an earlier test by 38 in VN."}, "notes": ["The spectrum is that of independent particles, without local fields or spin–orbit coupling. The free electrons' damping isn't calculated, but taken as 0.1 eV. The transitions between bands are smeared by 0.1 eV, and their lifetimes, which would smooth peaks and dips, are left out.", "A reflectance is a flat surface's at normal incidence, and the colour is that of its mirror reflection in daylight. They and ε are means over polarisations. The film is free-standing and has that mean ε, and the sunlight is AM1.5G. The sphere is far smaller than the wavelength, and a value for a range is a mean over photon energy.", "The lowest plasmon is taken as the first energy at which ε₁ rises through zero with an ε₂ under 2, or under 5 if that zero is sharp. The strongest peak of energy loss can lie far higher. Over 8 eV ε₁ often grazes zero, so the plasmon can be many eV wide, and another zero could have counted. Its energy hasn't been tested against measurement."], "values": {"unscreened_plasma_energy_of_free_electrons_eV": 2.2, "least_unscreened_plasma_energy_over_polarisations_eV": 1.62, "polarisation_of_plasmon_and_onset": "in the direction in which the crystal conducts best", "lowest_plasmon_eV": 14.13, "interband_onset_eV": null, "reflectance_percent": {"450 nm": 50, "550 nm": 52, "633 nm": 53, "650 nm": 53}, "permittivity_at_633_nm": {"ε1": 4.9, "ε2": 22}, "interband_ε2": {"0.5 eV": 47, "0.75 eV": 34, "1 eV": 32, "1.25 eV": 29, "1.5 eV": 28, "2 eV": 22, "3 eV": 17, "5 eV": 12}, "colour_CIELAB": {"L*": 77, "a*": 1, "b*": 2, "C*": 2}, "sunlight_absorbed_by_an_opaque_piece_percent": 46, "daylight_through_a_10_nm_film_percent": 21, "width_of_hyperbolic_range_eV": 0.0, "absorption_of_a_small_sphere_in_water_um2_per_um3": {"400 to 700 nm": 12, "700 to 1350 nm": 4.3}, "mean_interband_ε2_from_800_to_2500_nm": 33}, "structure": {"cell": {"a": 7.482, "b": 3.221, "c": 9.551, "beta": 94.85}, "sites": [["Zr", "2m", 0.2461, 0, 0.557], ["Zr", "2m", 0.3322, 0, 0.1271], ["Zn", "2n", 0.4377, 0.5, 0.3709], ["In", "1b", 0, 0.5, 0], ["In", "2n", 0.0615, 0.5, 0.3099], ["In", "2n", 0.3197, 0.5, 0.8397]], "relaxed_in": "r²SCAN", "starting_structure": "a calculated one, made by putting other elements into a structure from the Materials Project or the Crystallography Open Database and relaxing it with the learned potential PET-OMat"}, "ground_state": {"method": "r²SCAN", "program": "dft", "energy_above_hull_meV_per_atom": 13, "magnetic_order": "none"}, "notes_on_the_results": {"notes": ["The free electrons' plasma energy is 2.20 eV (2.7 along b, 2.1 perpendicular to the bc plane and 1.6 along c). The plasmon is given for light polarised in the direction in which the crystal conducts best. That polarisation's ε₁ first rises through zero at 0.52 eV, but with an ε₂ of 55 that is too damped to count as a plasmon. The lowest zero that is sharp, or has little loss, is the plasmon at 14.13 eV.", "For light polarised in the direction in which the crystal conducts best, the ε₂ of the transitions between bands is already over 1 at 0.3 eV, the lowest energy that is looked at, so no onset is given. A clear window, in which it stays under 1 just above the plasmon, is looked for only where the plasmon lies under 5 eV.", "At 633 nm, depending on the polarisation, the reflectance runs from 51 to 54%, a contrast of 3 points.", "The absorption of a small sphere of it in water has no strong, clear peak between 0.5 and 5 eV, but rises to 45 μm² per μm³ by 5 eV. The sphere's plasmon needs ε₁ near −3.5 and a small ε₂.", "From 3.34 eV to 4.48 eV, ε₁ is negative for one polarisation and positive for another, and that is the widest of several such stretches. But to count as hyperbolic it has to be larger in size than ε₂ in both, and no such range is 0.05 eV wide. Within that stretch it comes nearest at 3.80 eV, where ε is −3.3 + 16i along b and 1.6 + 14i nearly perpendicular to the ab plane."]}, "run_times": {"this_property": ["r²SCAN single point with independent-particle optics (11 atoms, 270 k-points, 156 bands, k·p interpolation between the k-points): 63 s on 16 vCPUs (AMD EPYC)."]}}